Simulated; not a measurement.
{"formula": "YIn2IO8", "space_group": "Cmmm", "property": "relaxed structure and formation energy", "method": {"name": "r²SCAN", "program": "dft", "known_error": "On oxides and halides in our tests, it missed measured formation enthalpies by 0.07 eV per atom and volumes by 1% on average. Its competing phases and elements may have used any of our builds. Put on one zero, their energies agreed within 0.13 meV per atom in nine of ten, but about one magnetic run in fifty ended in another state."}, "notes": ["A learned potential took the relaxation's first steps, and DFT finished it. No distortion of lower symmetry was looked for, except any that an order of spins or orbitals brings, so the crystal may be unstable against one.", "The values with spin–orbit coupling rest on a further run, with no atom moved. All the others leave it out.", "The hull is built from a list of measured and predicted phases of these elements, in the same method. Most of those were relaxed by a learned potential and then loosely by DFT, which in a few left the potential's cell as it was.", "In our tests the cohesive energies of 22 transition metals missed by 0.4 eV per atom on average, and a compound carries its elements' errors in proportion.", "A label such as O1 counts that element's sites, in the structure's order.", "Our list of phases has no other structure of this formula, so none was compared.", "The gap of an oxide of Zn, Cd, In or tetravalent Sn in r²SCAN is often half the real one."], "values": {"formation_energy_eV_per_atom": -1.66, "energy_above_hull_meV_per_atom": 63, "cohesive_energy_eV_per_atom": 4.4, "band_gap_eV": 0.83, "gap_is_direct": false, "least_direct_gap_eV": 0.89, "density_g_per_cm3": 6.07, "volume_Å3_per_atom": 13.07, "magnetic_order": "none", "formation_energy_with_spin_orbit_eV_per_atom": -1.651, "band_gap_with_spin_orbit_eV": 0.84, "least_direct_gap_with_spin_orbit_eV": 0.9, "dimensions_of_bonding": 3, "is_polar": false, "nearest_neighbours_Å": {"I–O": 1.88, "In–O": 2.1, "Y–O": 2.13}, "neighbours": {"Y": "6 O (2 at 2.13 and 4 at 2.32 Å)", "In": "6 O (2 at 2.10, 2 at 2.20 and 2 at 2.24 Å) [InO₆ octahedron, angles 76 to 100°]", "I": "6 O (4 at 1.88 and 2 at 1.92 Å) [IO₆ octahedron, angles 85 to 95°]", "O1": "2 In at 2.10 Å and 1 Y at 2.13 Å", "O2": "1 I at 1.92 Å and 2 In at 2.24 Å", "O3": "1 I at 1.88 Å, 1 In at 2.20 Å and 1 Y at 2.32 Å"}, "shortest_distances_of_other_pairs_Å": {"In–In": 3.32, "Y–In": 3.8}, "lowest_mixture_of_other_formulas": [{"formula": "In2O3", "space_group": "Ia-3", "share_of_atoms": 0.417, "formation_energy_eV_per_atom": -1.851, "structure_is_from": "the Materials Project"}, {"formula": "Y(IO3)3", "space_group": "P2_1/c", "share_of_atoms": 0.271, "formation_energy_eV_per_atom": -1.058, "structure_is_from": "the Materials Project"}, {"formula": "Y3IO8", "space_group": "P2_1/c", "share_of_atoms": 0.25, "formation_energy_eV_per_atom": -2.652, "structure_is_by_analogy": true}, {"formula": "O2", "space_group": "C2/m", "share_of_atoms": 0.062, "formation_energy_eV_per_atom": -0.028, "structure_is_from": "the Materials Project"}], "energy_above_that_mixture_meV_per_atom": 63}, "structure": {"cell": {"a": 6.83, "b": 6.9, "c": 6.655}, "sites": [["Y", "2a", 0, 0, 0], ["In", "4l", 0, 0.5, 0.2492], ["I", "2d", 0, 0, 0.5], ["O", "4g", 0.3118, 0, 0], ["O", "4h", 0.2811, 0, 0.5], ["O", "8n", 0, 0.1837, 0.2922]], "relaxed_in": "r²SCAN", "before_relaxation": {"source": "a calculated one from the Alexandria database", "space_group": "Cmmm", "cell": {"a": 6.919, "b": 7.02, "c": 6.724}, "sites": [["Y", "2a", 0, 0, 0], ["In", "4l", 0, 0.5, 0.2491], ["I", "2d", 0, 0, 0.5], ["O", "4g", 0.3115, 0, 0], ["O", "4h", 0.2825, 0, 0.5], ["O", "8n", 0, 0.1826, 0.2908]]}}, "notes_on_the_results": {"notes": ["Through its 6 O, Y shares edges with 2 I, and corners with 8 In. Through its 6 O, In shares edges with 2 In, and corners with 4 Y and 4 I. Through its 6 O, I shares edges with 2 Y, and corners with 8 In.", "The formation energy is relative to hcp Y (ferromagnetic in r²SCAN, unlike the real metal; the moments lower that metal by about 40 meV per Y atom), tetragonal In, solid I₂ and O₂ molecules.", "No moments survive from a start with parallel spins.", "The band gap is indirect, from the zone-boundary point k = (0, 0, 0.5) to Γ. The least direct gap lies at Γ. Here k is in the reciprocal axes of the conventional cell."]}, "run_times": {"relaxation_and_ground_state": ["The learned potential PET-MAD, first guess at the structure, which DFT may not use (12 atoms): 10 s on 4 vCPUs (Intel Xeon).", "r²SCAN single point, 3 runs (12 atoms): from 6 s (72 k-points) to 14 s (256 k-points) on 4 vCPUs (Intel Xeon), summing to 33 s.", "r²SCAN relaxation (12 atoms, 108 k-points, 6 steps): 14 s on 4 vCPUs (Intel Xeon).", "r²SCAN single point with band energies (12 atoms, 150 k-points, bands at 145 k-points): 13 s on 16 vCPUs (Intel Xeon).", "r²SCAN single point with band energies (12 atoms, 150 k-points, bands at 15 k-points): 11 s on 4 vCPUs (Intel Xeon).", "r²SCAN+SOC single point with band energies (12 atoms, 72 k-points, bands at 11 k-points): 7 s on 16 vCPUs (Intel Xeon).", "Together these used 9.9 vCPU-minutes."]}}